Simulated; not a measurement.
{"formula": "LiO2", "space_group": "P2_1/c", "property": "relaxed structure and formation energy", "method": {"name": "r²SCAN", "program": "dft", "known_error": "On oxides and halides in our tests, it missed measured formation enthalpies by 0.07 eV per atom and volumes by 1% on average. Its competing phases and elements may have used any of our builds. Put on one zero, their energies agreed within 0.13 meV per atom in nine of ten, but about one magnetic run in fifty ended in another state."}, "notes": ["DFT took every step of the relaxation. No distortion of lower symmetry was looked for, except any that an order of spins or orbitals brings, so the crystal may be unstable against one.", "The hull is built from a list of measured and predicted phases of these elements, in the same method. Most of those were relaxed by a learned potential and then loosely by DFT, which in a few left the potential's cell as it was.", "A label such as O1 counts that element's sites, in the structure's order.", "The formation energy is relative to bcc Li and O₂ molecules.", "r²SCAN can give a metal moments that are too large, or that the real one lacks, and can choose the wrong order."], "caution": "Some of these results are doubtful; see the notes after them.", "structure": {"cell": {"a": 4.549, "b": 4.818, "c": 6.292, "beta": 114.83}, "sites": [["Li", "4e", 0.2154, 0.1865, 0.2039], ["O", "4e", 0.0945, 0.7232, 0.6543], ["O", "4e", 0.3242, 0.5873, 0.2002]], "relaxed_in": "r²SCAN", "before_relaxation": {"source": "a guess, made by putting other elements into another crystal's structure, and relaxing or resizing it with learned potentials", "space_group": "P2_1/c", "cell": {"a": 3.839, "b": 4.793, "c": 6.586, "beta": 106.15}, "sites": [["Li", "4e", 0.1676, 0.1323, 0.2304], ["O", "4e", 0.1116, 0.7488, 0.5749], ["O", "4e", 0.293, 0.5269, 0.1644]]}}, "values": {"formation_energy_eV_per_atom": -0.95, "energy_above_hull_meV_per_atom": 78, "cohesive_energy_eV_per_atom": 3.37, "band_gap_eV": 0.0, "states_at_fermi_level_per_eV_per_atom": 0.08, "unenhanced_sommerfeld_coefficient_mJ_per_K2_per_mol_of_atoms": 0.2, "density_g_per_cm3": 2.07, "volume_Å3_per_atom": 10.43, "magnetic_order": "ferromagnetic", "kind_of_order_is_decided_in_this_method": false, "net_moment_μB_per_formula_unit": 1.0, "dimensions_of_bonding": 3, "is_polar": false, "nearest_neighbours_Å": {"O–O": 1.32, "Li–O": 1.98}, "neighbours": {"Li": "5 O at 1.98 to 2.10 Å [distorted LiO₅ trigonal bipyramid; 1 more O at 2.80 Å]", "O1": "1 O at 1.32 Å and 3 Li (1 at 2.01, 1 at 2.04 and 1 at 2.10 Å)", "O2": "1 O at 1.32 Å and 2 Li at 1.98 and 2.00 Å"}, "shortest_distances_of_other_pairs_Å": {"Li–Li": 3.07}, "lowest_mixture_of_other_formulas": [{"formula": "Li2O2", "space_group": "P6_3/mmc", "share_of_atoms": 0.667, "formation_energy_eV_per_atom": -1.528, "structure_is_from": "the Materials Project"}, {"formula": "O2", "space_group": "C2/m", "share_of_atoms": 0.333, "formation_energy_eV_per_atom": -0.028, "structure_is_from": "the Materials Project"}], "energy_above_that_mixture_meV_per_atom": 78}, "measured": ["Measured on LiO2 (Fm-3m): volume 8.59 Å³/atom (diffraction)."], "notes_on_the_results": {"notes": ["The states at the Fermi level are averaged over about 0.1 eV. Its bands overlap so little that this average may be what gives it most of them, so they and the Sommerfeld coefficient are only rough.", "The crystal's relaxation moved far from the starting structure.", "Through its 5 O, Li shares an edge with 1 Li, and corners with 6 Li (Li–O–Li 102 to 118°).", "Started from a learned potential's guess instead, DFT relaxes the crystal into another form, which isn't clearly lower.", "Another structure of this formula, one from the Materials Project in space group Pnnm, lies 38 meV per atom below the crystal. That structure has a formation energy of −0.988 eV per atom and 8.9 Å³ per atom, and is listed with 6 atoms in its primitive cell. On its own mesh of k-points, that structure's gap is 0.4 eV in r²SCAN (a full calculation may find another magnetic order, and a gap that differs by about 1 eV). The Materials Project or the COD lists a sample in that space group.", "The magnetic order is undecided, since the lowest states are too close to rank with confidence.", "The gap depends on the order: in r²SCAN and on the same k-points, another state, with opposed spins and no net moment, has a gap of 0.31 eV.", "Any gap is under 0.05 eV, as the valence and conduction bands touch or nearly do. They are at most 0.01 eV apart. The crystal's O₂ or O₃ groups have unpaired electrons, which r²SCAN spreads into a band. The superoxides of K, Rb and Cs are really insulators (Kováčik et al., 2012, arXiv:1206.1423), and this crystal may well be one too."]}, "run_times": {"relaxation_and_ground_state": ["The learned potential PET-MAD, first guess at the structure, which DFT may not use (12 atoms): 19 s on 4 vCPUs (AMD EPYC).", "r²SCAN single point, 4 runs (12 atoms): from 7 s (72 k-points, spin-polarised) to 12 s (336 k-points) on 4 vCPUs (AMD EPYC), summing to 41 s.", "r²SCAN single point, 19 runs (spin-polarised): from 6 s (12 atoms, 224 k-points, light settings) to 21 s (12 atoms, 672 k-points) on 16 vCPUs (AMD EPYC), summing to 3.0 min.", "r²SCAN relaxation, 5 runs (12 atoms): from 5 s (160 k-points, 2 steps) to 15 s (140 k-points, spin-polarised, 13 steps) on 16 vCPUs (AMD EPYC), summing to 49 s.", "r²SCAN single point, 2 runs (12 atoms, spin-polarised, light settings): 9 s (216 k-points) and 65 s (224 k-points) on 16 vCPUs (AMD EPYC).", "r²SCAN single point with band energies, 4 runs (12 atoms, 672 k-points, spin-polarised): from 13 s (bands at 24 k-points) to 19 s (bands at 484 k-points) on 16 vCPUs (AMD EPYC), summing to 61 s.", "Together these used 1.7 vCPU-hours."]}}